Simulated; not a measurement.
{"material": "amorphous SiO₂/largely crystalline HfO₂ with an oxide layer of 50% Ge and 50% Mo", "family": "dipole layers between amorphous silica and largely crystalline hafnia", "design": {"dopant": "Mo", "codopant": "Ge", "share": 50}, "added_cations_1e14_per_cm2": {"Ge": 3.63, "Mo": 3.63}, "method": "Learned potentials made this structure. NEP89 quenched the two films, and PET-MAD relaxed them, and then, with every mass set to 25 u, melted the middle of the stack at 5000 K, held it at 3200 K for 4.5 ps, cooled it to 1400 K in 9 ps and then to 100 K, and relaxed it. r²SCAN at 500 eV (PAW, Γ point, dipole correction) then relaxed it for up to 12 steps, towards 0.12 eV/Å. Atoms tagged 0 stayed where the potentials put them, and those tagged 2 moved as one body. The undoped stacks' and crystalline oxides' values were calculated beforehand in the DFT code, with the same PAW files. A threshold shift is the vacuum step of a blank, which is the same stack with a layer of HfO₂, less this stack's.", "check_against_measurements": "This method missed its check: for six elements, differences between mean shifts were 0.32 V off, where 0.25 was allowed and predicting no change gives 0.44. That supports a large change's direction, and not its size. The other quantities are unchecked. No measured shift was compared for Ge. No measured shift was compared for Mo.", "limits": "There is no silicon channel, gate metal or fixed charge, and the layer was put at the interface by hand. The potentials have no explicit long-range electrostatics. PET-MAD's energies favour large dipoles more than r²SCAN's do, so it probably exaggerates differences between layers. The slab's free faces can set its gap. The melt's height is fixed by an assumed volume for each oxide, which the added thickness mostly repeats.", "note": "This is one small glass. Its step scatters from glass to glass by 0.6 to 1.2 V, depending on the layer, so only the mean of many is a prediction. A state's shares are as the DFT code divides it among the atoms, and another division would give other shares.", "zero_of_the_shifts": "The blank only adds HfO₂ to HfO₂, which should shift nothing, yet its vacuum step lies 0.26 ± 0.05 V from that of the stack with no layer, for an unknown cause. So the zero of these shifts is unsure by about that much, and those from the blank were mostly more negative than the measured ones.", "threshold_shift_of_all_cells_V": {"mean": -0.362, "standard_error": 0.067, "cells": 127, "mean_from_the_stack_with_no_layer": -0.097}, "r2SCAN": {"vacuum_step_hafnia_less_silica_eV": -1.202, "slab_gap_eV": 2.461, "highest_filled_state_shares": {"O": 0.95, "Si": 0.0, "Hf": 0.04, "Ge": 0.0, "Mo": 0.0}, "lowest_empty_state_shares": {"O": 0.35, "Si": 0.0, "Hf": 0.04, "Ge": 0.01, "Mo": 0.6}, "threshold_shift_V": -0.163, "largest_force_left_eV_per_angstrom": 0.102, "dopants": {"Ge": {"effective_coordination_number": 4.19, "oxygen_bond_angstrom": 1.781, "share_of_its_oxygens_on_Si": 0.12, "share_of_its_oxygens_on_Hf": 0.5}, "Mo": {"effective_coordination_number": 4.42, "oxygen_bond_angstrom": 1.824, "share_of_its_oxygens_on_Si": 0.21, "share_of_its_oxygens_on_Hf": 0.42}}, "Si_O_Si_bridges": 45, "oxygens_on_one_Si": 6, "O_O_bonds": 0}, "structure_from_the_learned_potentials": {"cell_angstrom": [10.5, 10.5, 30.0], "elements": "O O O O O Si Si O Si Si Si Si O O O O O O Si O O O Si O Si Si O Si Si O O O O O O Si O O O O Si O O O O Si Si Si O O O Si Si Si O O O O O O O Si O O O Si O O Si Si O O Hf O O O Hf Hf O O O O Hf O O Hf O O Hf O Hf O O O Hf O O O O O Hf Hf O O O O O O O Hf O O O O O O O Hf Hf Hf Hf O O O O O Hf O O Hf Hf O O Hf Hf O O Hf Hf O Hf Hf O O Ge O O O Ge Mo O O O O O Mo O O Mo O O Ge O O O Mo O O O Ge O O", "tags": "0001110111010010110000111011001110100011000101001010110000100111100011111221121121211121112222111222211222222112111211222111222222121121121112211111111111111111111111111111", "positions_angstrom": [[0.65, 7.372, 8.717], [7.923, 1.244, 8.946], [8.606, 9.774, 5.933], [7.072, 1.551, 12.208], [1.703, 1.373, 11.333], [8.208, 6.541, 9.96], [7.054, 9.508, 6.376], [7.223, 6.104, 11.151], [7.881, 2.82, 9.295], [5.895, 5.556, 11.89], [3.577, 5.791, 7.308], [4.429, 8.796, 13.669], [9.646, 9.429, 8.241], [1.666, 3.479, 5.381], [8.955, 7.954, 10.232], [0.365, 2.667, 7.479], [0.795, 3.659, 10.416], [4.689, 5.878, 10.84], [6.63, 6.561, 7.111], [2.725, 1.775, 7.003], [2.504, 6.864, 6.709], [7.392, 6.573, 8.556], [1.965, 2.972, 11.31], [2.153, 6.295, 11.195], [5.945, 2.568, 11.495], [6.426, 0.661, 8.683], [5.677, 0.151, 10.015], [9.901, 4.254, 10.946], [10.016, 9.482, 6.673], [9.395, 3.806, 5.608], [8.806, 3.114, 10.578], [9.445, 5.491, 10.022], [5.101, 9.685, 12.48], [0.58, 0.2, 6.49], [4.592, 1.673, 11.679], [1.262, 1.297, 7.492], [8.175, 3.65, 7.921], [7.003, 2.709, 5.682], [6.355, 2.929, 9.95], [3.248, 3.759, 10.684], [0.353, 3.848, 6.332], [1.536, 0.612, 8.921], [5.041, 6.431, 7.4], [3.23, 9.969, 10.688], [3.737, 4.37, 6.562], [2.011, 7.013, 12.674], [5.783, 1.675, 5.991], [3.136, 2.977, 5.997], [10.075, 4.546, 12.545], [4.432, 2.27, 5.264], [9.017, 2.092, 14.083], [7.929, 3.869, 6.335], [3.222, 5.368, 10.343], [1.751, 0.064, 10.393], [6.676, 9.743, 7.949], [6.801, 7.912, 6.206], [5.627, 1.62, 7.626], [6.175, 0.134, 5.55], [5.859, 6.212, 13.348], [0.434, 5.36, 6.949], [0.163, 8.031, 6.256], [10.249, 8.535, 9.445], [0.626, 9.408, 10.504], [5.914, 3.965, 12.255], [10.361, 10.41, 18.908], [0.928, 6.899, 7.162], [2.892, 5.455, 8.74], [7.207, 5.324, 6.224], [4.623, 0.097, 11.224], [0.882, 4.403, 13.573], [1.894, 3.368, 12.857], [1.616, 5.838, 13.697], [9.856, 2.852, 19.218], [1.374, 0.356, 22.723], [10.118, 8.461, 24.733], [6.666, 6.716, 20.979], [6.629, 8.082, 18.772], [3.121, 1.772, 23.206], [1.402, 7.363, 19.29], [10.114, 1.674, 21.04], [6.623, 0.402, 24.678], [10.047, 6.787, 21.045], [10.119, 7.021, 23.209], [4.98, 6.73, 18.969], [8.475, 6.759, 18.866], [8.303, 5.426, 20.504], [4.87, 8.135, 22.919], [2.8, 9.722, 20.126], [1.31, 0.456, 20.592], [4.514, 1.758, 19.147], [4.871, 9.609, 24.308], [8.382, 5.607, 22.724], [3.121, 0.403, 24.679], [8.368, 8.133, 22.922], [8.947, 6.702, 16.596], [3.05, 1.43, 21.25], [5.184, 9.077, 19.891], [6.617, 8.461, 24.736], [4.87, 2.887, 22.916], [6.622, 5.652, 24.678], [4.871, 4.358, 24.307], [1.358, 5.63, 20.503], [3.716, 8.708, 17.385], [10.124, 5.652, 24.683], [3.121, 5.654, 24.681], [3.122, 8.463, 24.734], [8.382, 0.355, 22.724], [1.373, 5.606, 22.724], [10.123, 0.401, 24.681], [9.998, 8.24, 19.547], [8.986, 0.497, 16.415], [8.371, 2.884, 22.921], [3.23, 6.786, 21.035], [8.051, 9.021, 19.906], [1.668, 10.332, 17.211], [1.37, 8.134, 22.923], [8.209, 4.036, 18.96], [3.411, 7.999, 19.353], [3.119, 7.023, 23.208], [6.618, 7.022, 23.209], [1.371, 9.608, 24.309], [6.894, 7.344, 16.822], [8.29, 1.547, 19.151], [1.665, 4.678, 18.689], [4.876, 0.36, 22.723], [10.123, 3.211, 24.73], [8.371, 9.607, 24.308], [6.619, 3.213, 24.732], [1.374, 2.884, 22.919], [1.373, 4.357, 24.308], [8.574, 0.252, 20.651], [3.123, 3.212, 24.733], [6.55, 1.254, 20.922], [4.981, 5.411, 20.549], [6.62, 1.774, 23.208], [10.205, 4.377, 20.523], [4.878, 5.603, 15.908], [8.374, 4.358, 24.308], [4.636, 0.375, 20.597], [2.667, 3.412, 17.054], [6.517, 2.718, 19.188], [10.122, 1.771, 23.207], [4.872, 5.608, 22.722], [3.092, 4.274, 20.552], [10.234, 8.747, 14.052], [6.864, 0.512, 14.977], [1.746, 2.112, 19.287], [4.849, 4.111, 18.801], [0.912, 4.09, 16.752], [8.008, 0.854, 13.635], [10.466, 5.56, 16.918], [6.614, 2.16, 17.241], [6.635, 9.818, 17.713], [0.846, 8.154, 12.835], [1.908, 7.614, 15.802], [6.141, 6.462, 15.233], [9.046, 9.895, 13.257], [9.278, 7.556, 14.817], [2.556, 9.14, 16.104], [9.83, 8.437, 17.424], [5.501, 8.258, 14.732], [10.354, 10.126, 17.068], [10.468, 2.777, 17.388], [7.655, 5.499, 15.376], [0.639, 3.828, 15.029], [3.097, 3.312, 18.836], [3.438, 7.691, 13.027], [10.305, 9.538, 21.102], [0.551, 9.766, 15.23], [7.264, 0.632, 16.815], [3.456, 9.776, 14.613], [6.556, 4.151, 20.776]]}, "structure_after_r2SCAN": {"cell_angstrom": [10.5, 10.5, 30.0], "elements": "O O O O O Si Si O Si Si Si Si O O O O O O Si O O O Si O Si Si O Si Si O O O O O O Si O O O O Si O O O O Si Si Si O O O Si Si Si O O O O O O O Si O O O Si O O Si Si O O Hf O O O Hf Hf O O O O Hf O O Hf O O Hf O Hf O O O Hf O O O O O Hf Hf O O O O O O O Hf O O O O O O O Hf Hf Hf Hf O O O O O Hf O O Hf Hf O O Hf Hf O O Hf Hf O Hf Hf O O Ge O O O Ge Mo O O O O O Mo O O Mo O O Ge O O O Mo O O O Ge O O", "tags": "0001110111010010110000111011001110100011000101001010110000100111100011111221121121211121112222111222211222222112111211222111222222121121121112211111111111111111111111111111", "positions_angstrom": [[0.65, 7.372, 8.717], [7.923, 1.244, 8.946], [8.606, 9.774, 5.933], [6.957, 1.677, 12.153], [1.654, 1.405, 11.341], [8.153, 6.597, 9.983], [7.054, 9.508, 6.376], [7.119, 6.251, 11.164], [7.857, 2.828, 9.286], [5.764, 5.693, 11.843], [3.577, 5.791, 7.308], [4.107, 8.998, 13.626], [9.646, 9.429, 8.241], [1.666, 3.479, 5.381], [8.945, 7.986, 10.236], [0.365, 2.667, 7.479], [0.711, 3.679, 10.44], [4.574, 6.003, 10.785], [6.63, 6.561, 7.111], [2.725, 1.775, 7.003], [2.504, 6.864, 6.709], [7.392, 6.573, 8.556], [1.872, 3.014, 11.363], [1.995, 6.386, 11.121], [5.856, 2.69, 11.422], [6.426, 0.661, 8.683], [5.694, 0.17, 10.031], [9.819, 4.288, 10.954], [10.016, 9.482, 6.673], [9.395, 3.806, 5.608], [8.745, 3.13, 10.591], [9.349, 5.513, 10.034], [4.962, 9.839, 12.522], [0.58, 0.2, 6.49], [4.508, 1.782, 11.558], [1.262, 1.297, 7.492], [8.175, 3.65, 7.921], [7.003, 2.709, 5.682], [6.316, 2.992, 9.881], [3.139, 3.867, 10.79], [0.353, 3.848, 6.332], [1.536, 0.612, 8.921], [5.041, 6.431, 7.4], [3.22, 10.037, 10.63], [3.737, 4.37, 6.562], [1.782, 7.116, 12.589], [5.783, 1.675, 5.991], [3.136, 2.977, 5.997], [9.972, 4.646, 12.532], [4.432, 2.27, 5.264], [8.842, 2.265, 14.044], [7.929, 3.869, 6.335], [3.11, 5.45, 10.352], [1.727, 0.099, 10.398], [6.676, 9.743, 7.949], [6.801, 7.912, 6.206], [5.627, 1.62, 7.626], [6.175, 0.134, 5.55], [5.571, 6.361, 13.276], [0.434, 5.36, 6.949], [0.163, 8.031, 6.256], [10.25, 8.538, 9.447], [0.634, 9.414, 10.501], [5.824, 4.094, 12.169], [9.89, 10.65, 18.775], [0.928, 6.899, 7.162], [2.892, 5.455, 8.74], [7.207, 5.324, 6.224], [4.585, 0.186, 11.192], [0.763, 4.507, 13.569], [1.711, 3.37, 12.914], [1.583, 5.901, 13.619], [9.371, 3.096, 19.09], [0.861, 0.636, 22.577], [9.605, 8.741, 24.587], [6.158, 6.995, 20.808], [6.131, 8.32, 18.655], [2.608, 2.052, 23.061], [0.898, 7.62, 19.153], [9.597, 1.931, 20.903], [6.109, 0.682, 24.532], [9.546, 7.054, 20.914], [9.606, 7.301, 23.064], [4.452, 6.981, 18.829], [8.007, 7.011, 18.745], [7.811, 5.686, 20.37], [4.356, 8.415, 22.774], [2.302, 9.975, 20.034], [0.812, 0.72, 20.462], [4.018, 1.973, 18.985], [4.357, 9.889, 24.162], [7.868, 5.887, 22.578], [2.607, 0.683, 24.533], [7.854, 8.413, 22.776], [8.474, 6.913, 16.511], [2.56, 1.716, 21.099], [4.679, 9.343, 19.727], [6.103, 8.741, 24.59], [4.357, 3.167, 22.77], [6.109, 5.932, 24.533], [4.357, 4.638, 24.161], [0.862, 5.902, 20.35], [3.203, 9.008, 17.276], [9.61, 5.932, 24.537], [2.607, 5.934, 24.535], [2.608, 8.743, 24.588], [7.868, 0.635, 22.578], [0.86, 5.886, 22.578], [9.609, 0.681, 24.535], [9.5, 8.503, 19.416], [8.561, 0.685, 16.231], [7.858, 3.164, 22.775], [2.726, 7.05, 20.892], [7.552, 9.272, 19.775], [1.208, 10.617, 17.044], [0.857, 8.414, 22.777], [7.712, 4.284, 18.837], [2.9, 8.275, 19.204], [2.606, 7.303, 23.062], [6.105, 7.302, 23.064], [0.858, 9.888, 24.163], [6.407, 7.493, 16.755], [7.809, 1.778, 18.993], [1.223, 4.951, 18.505], [4.362, 0.64, 22.577], [9.609, 3.491, 24.585], [7.858, 9.887, 24.163], [6.106, 3.493, 24.586], [0.86, 3.164, 22.773], [0.86, 4.637, 24.162], [8.062, 0.502, 20.518], [2.61, 3.492, 24.587], [6.046, 1.531, 20.769], [4.476, 5.678, 20.413], [6.106, 2.054, 23.062], [9.724, 4.648, 20.359], [4.44, 5.651, 15.772], [7.861, 4.638, 24.162], [4.128, 0.625, 20.462], [2.268, 3.561, 17.008], [6.045, 2.97, 19.056], [9.609, 2.051, 23.061], [4.358, 5.888, 22.576], [2.561, 4.536, 20.418], [9.887, 8.81, 13.935], [6.501, 0.791, 14.851], [1.197, 2.38, 19.202], [4.368, 4.343, 18.711], [0.51, 4.365, 16.76], [7.816, 1.025, 13.633], [9.987, 5.793, 16.8], [6.144, 2.392, 17.112], [6.224, 10.032, 17.547], [0.479, 8.1, 12.762], [1.593, 7.825, 15.582], [5.703, 6.568, 15.174], [8.773, 10.033, 13.161], [8.839, 7.712, 14.707], [2.104, 9.399, 15.919], [9.394, 8.674, 17.288], [5.055, 8.364, 14.74], [9.931, 10.36, 16.95], [9.996, 3.044, 17.273], [7.23, 5.635, 15.357], [0.44, 4.056, 15.039], [2.649, 3.501, 18.759], [3.129, 7.956, 12.874], [9.788, 9.806, 20.97], [0.173, 9.889, 15.086], [6.833, 0.878, 16.684], [3.105, 10.02, 14.483], [6.067, 4.427, 20.657]]}, "run_times": ["melt and quench of 2 cells with the learned potential PET-MAD, 64 runs (172 atoms): 2,213 to 8,244 s each on 4 vCPUs (AMD EPYC, Intel Xeon).", "r²SCAN relaxation, 128 runs (172 atoms): 115 to 1,035 s each on 16 vCPUs (AMD EPYC, Intel Xeon).", "HSE06 single point, 4 runs (172 atoms): 483 to 725 s each on 16 vCPUs (AMD EPYC, Intel Xeon)."]}